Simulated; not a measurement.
{"material": "amorphous Zn₄₆In₂₆Hf₁₅Ga₁₃ oxide", "nominal_atomic_percent": {"Ga": 5.54, "Hf": 6.4, "In": 11.09, "O": 57.36, "Zn": 19.62}, "how_its_cells_were_made": "The learned potential PET-MAD-S 1.6 cooled 6 melts of about 100 atoms (starting temperature 3100 to 3600 K) at 69 to 79 K/ps, with its pressure corrected to DFT's, to 45% of their starting temperature, and then to 300 K in a few ps. VASP, in r²SCAN+rVV10 without spin, then relaxed each glass's atoms and volume at 0 K. Springs kept the hot anions from pairing. So fast a quench leaves more disorder than a real glass has, and the composition may really crystallise or unmix.", "cells": 6, "density": {"method": "The volume that VASP's r²SCAN+rVV10 gave after the learned potential's quench.", "known_error": "It was 4% from the measured density (root mean square) in 45 oxide glasses and dense films.", "g_per_cm3": 6.75}, "thermal_conductivity": {"method": "Calculated by the harmonic theory of Allen and Feldman, in r²SCAN+rVV10 without spin, by our plane-wave PAW DFT code. That relaxed each cell's atoms again at its volume, to 0.003 eV/Å, and found its force constants by perturbation theory, at 500 eV and Γ. They were interpolated to 4×4×4 wavevectors, with the long-ranged forces of the Born charges. A mode's diffusivity sums its couplings to the others by the heat flux, and we gave that sum's delta function a Gaussian's standard deviation of 0.94 to 1 meV, which is four spacings of the lower half of the modes. The modes have Bose–Einstein statistics, and the structure is frozen at every temperature. Anharmonicity, the long free paths of sound waves, any electrons' heat and a film's interfaces are left out.", "known_error": "It usually reads low, and it failed its check on films. For about 55 bulk oxide glasses at room temperature, it gave a median 0.8 of the measured value, and 0.65 to 1.1 for eight in ten. About a quarter of those were measured as diffusivities, which we multiplied by our own heat capacities. For 19 oxide and nitride films the median was 0.8 too, but that range was 0.5 to 1.6, and it predicted the changes between one laboratory's films no better than assuming none. In–Zn and In–Ga–Zn oxides read 0.45 to 0.75, and no oxide of Hf or Zr could be checked. Other temperatures are nearly unchecked, and the cold values can be much lower still, as Si₃N₄'s was at 100 K.", "numerical_tests": "In tests on three to fourteen oxide cells each, other k-points, a higher cutoff or HSE06 moved the value at 300 K by under 2%. Twice the atoms moved Al₂O₃'s by 2%, and SiO₂'s by −1 ± 8%. VASP's force constants, with our own sum, agreed within 3% in two cells.", "cautions": ["Some of these results are doubtful; see the notes after them."], "at_300_k_w_per_m_k": 0.799, "its_standard_error_over_the_cells": 0.008, "by_cell_at_300_k_w_per_m_k": {"1": 0.807, "2": 0.823, "3": 0.769, "4": 0.809, "5": 0.806, "6": 0.781}, "thermal_diffusivity_at_300_k_mm2_per_s": 0.301, "by_temperature_w_per_m_k": {"100 K": 0.449, "150 K": 0.589, "200 K": 0.686, "250 K": 0.753, "300 K": 0.799, "400 K": 0.855, "500 K": 0.885, "600 K": 0.903}, "notes_on_the_results": {"cautions": ["In cell 2, the Bragg reflections are near or over our limit for a glass, so there may be some crystalline order."]}}, "minimum_thermal_conductivity": {"method": "Cahill and Pohl's formula, for comparison, with the speeds of sound from Voigt's averages of VASP's r²SCAN+rVV10 elastic constants. For those a learned potential proposed how the ions follow a strain.", "known_error": "For about 75 oxides and nitrides, the value at 300 K was a median 1.0 times the measured one, and 0.7 to 1.6 for eight in ten. Such cells' Young's moduli average about a fifth under the measured ones, so the speeds are probably a tenth low.", "longitudinal_and_transverse_speeds_km_per_s": [5.0, 2.52], "at_300_k_w_per_m_k": 0.94, "at_high_temperature_w_per_m_k": 1.0}, "thermodynamics": {"method": "Our harmonic sums over the same r²SCAN+rVV10 modes of our DFT code, at constant volume.", "known_error": "They weren't checked against measurements. They leave out anharmonicity, expansion, the glass transition and the configurational entropy.", "heat_capacity_j_per_g_k": {"100 K": 0.182, "150 K": 0.26, "200 K": 0.32, "250 K": 0.363, "300 K": 0.394, "400 K": 0.432, "500 K": 0.453, "600 K": 0.466}, "vibrational_entropy_at_300_k_j_per_k_and_mole_of_atoms": 22.4, "zero_point_energy_mev_per_atom": 61.1}, "vibrations": {"method": "Our sums over the same harmonic r²SCAN+rVV10 modes and Allen–Feldman diffusivities of our DFT code, with the cells pooled. A participation ratio is 1 where all atoms share a mode's energy equally.", "known_error": "They weren't checked against measurements. In four cells of various glasses, VASP's wavenumbers agreed within about 5 cm⁻¹ (root mean square). So small a cell describes the lowest band poorly, and overstates a localised mode's participation ratio.", "columns": ["per cent of the modes", "their mean diffusivity in mm²/s", "per cent of the conductivity at 300 K", "their mean participation ratio at Γ", "per cent of the infrared intensity at Γ, by the Born charges of every cell"], "by_wavenumber_per_cm": {"0 to 50": [1.8, 0.823, 6.4, 0.18, 0.2], "50 to 100": [10.3, 0.423, 18.1, 0.28, 1.1], "100 to 150": [12.7, 0.368, 19.1, 0.32, 2.3], "150 to 200": [10.0, 0.335, 13.3, 0.38, 4.1], "200 to 250": [8.7, 0.266, 8.9, 0.37, 6.0], "250 to 300": [7.3, 0.21, 5.6, 0.36, 10.1], "300 to 350": [6.1, 0.215, 4.5, 0.28, 11.6], "350 to 400": [6.4, 0.236, 4.9, 0.26, 16.2], "400 to 450": [6.1, 0.253, 4.6, 0.26, 14.9], "450 to 500": [6.7, 0.248, 4.6, 0.27, 9.8], "500 to 550": [6.2, 0.238, 3.8, 0.25, 9.0], "550 to 600": [5.6, 0.214, 2.8, 0.23, 4.8], "600 to 650": [5.3, 0.191, 2.1, 0.18, 5.1], "650 to 700": [3.1, 0.162, 1.0, 0.13, 2.4], "700 to 750": [2.5, 0.077, 0.3, 0.08, 1.8], "750 to 800": [1.0, 0.028, 0.0, 0.05, 0.7], "800 to 850": [0.1, 0.006, 0.0, 0.02, 0.0]}}, "dielectric_response": {"method": "Perturbation theory in r²SCAN+rVV10 by our DFT code, on a shifted 2×2×2 mesh, with the ions' part from the harmonic modes at Γ. One soft mode can dominate that part in a cell, so these are medians over every cell.", "known_error": "These weren't themselves checked against measurements. In 356 oxide cells both constants were a median 2% above those of a method in VASP, whose static constant erred by about 25% against measured oxides. That one was 1.6 to 1.8 times too high for five of nine films with much La or Zr, and only 0.4 to 0.6 of the four highest measured constants, those of Nb₂O₅, SrTa₂O₆, LaLuO₃ and a bismuth borate.", "electronic_dielectric_constant": 4.24, "static_dielectric_constant": 15.5, "mean_born_charges_e": {"Ga": 2.94, "Hf": 4.87, "In": 3.27, "O": -2.2, "Zn": 2.16}}, "run_times": ["r²SCAN+rVV10 relaxation, perturbation theory with a field and Allen–Feldman sums in our DFT code, 6 runs (96 to 103 atoms): 666 to 905 s each on 16 vCPUs (AMD EPYC)."]}